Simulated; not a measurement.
{"formula": "Cs2SiSe2S", "space_group": "C2/m", "property": "orbital make-up of the electronic states", "method": {"name": "r²SCAN+rVV10, with Löwdin's projections of the states", "program": "our DFT code", "known_error": "In our tests on 61 crystals, our DFT code and VASP agreed within 0.05 eV on a centre and 1 point on a share nine times in ten, but another choice of orbitals often changes a share by 10 to 60% of itself, and typically moves a centre by 0.1 eV, or by 0.3 for an early metal's d and 0.7 for a metal's p."}, "notes": ["Our DFT code projects the states on free atoms' orbitals, made orthogonal by Löwdin's method, and our own script averages over energy, so counts and shares are approximate.", "A shell's centre is the mean energy of the middle 80% of its filled states, over all its element's atoms, and its marks are the means around their 10% and 90% points. Its count includes its share of the bonds, so a formally empty shell has one too.", "Energies are from the valence-band top, and states are counted down to −17 eV. A shell may have gaps between its marks, so its centre is a mean and needn't be a level. Weight in a distant band can pull a mark far out, and the centre too.", "The shares of the highest filled and the lowest empty state are means over any states that are degenerate with them. Those within 0.3 eV can differ, since a flatter band nearby can outweigh that state.", "The empty d shell of Cs isn't projected on, so the other atoms' shares take in part of that weight.", "These states are calculated without spin–orbit coupling, which would split Cs 5p and Se 4p.", "The remaining notes are on the crystal's structure and ground state.", "The gap in r²SCAN+rVV10 is typically 20 to 30% too narrow, by our tests."], "caution": "Some of these results are doubtful; see the notes after them.", "structure": {"cell": {"a": 14.061, "b": 7.294, "c": 10.165, "beta": 125.83}, "sites": [["Cs", "4i", 0.0785, 0, 0.35], ["Cs", "4i", 0.2911, 0, 0.1831], ["Si", "4i", 0.3915, 0, 0.8285], ["Se", "4i", 0.214, 0, 0.7749], ["Se", "4i", 0.3958, 0, 0.614], ["S", "4g", 0, 0.2781, 0]], "relaxed_in": "r²SCAN+rVV10", "starting_structure": "a calculated one, made by putting other elements into a structure from the Materials Project or the Crystallography Open Database and relaxing it with the learned potential PET-OMat"}, "values": {"filled_shells": {"Cs 5p": {"electrons_per_atom": 6.0, "centre_eV": -7.78, "lower_mark_eV": -8.1, "upper_mark_eV": -7.5}, "Si 3p": {"electrons_per_atom": 2.2, "centre_eV": null, "lower_mark_eV": null, "upper_mark_eV": -2.3}, "Se 4p": {"electrons_per_atom": 4.9, "centre_eV": -1.13, "lower_mark_eV": -4.1, "upper_mark_eV": -0.2}, "S 3p": {"electrons_per_atom": 4.7, "centre_eV": -2.85, "lower_mark_eV": -6.2, "upper_mark_eV": -0.7}}, "shares_within_0.3_eV_of_the_valence_band_top_percent": {"Se 4p": 86, "S 3p": 10, "the rest": 4}, "shares_within_0.3_eV_of_the_conduction_band_bottom_percent": {"S 3p": 21, "Se 4p": 12, "Si 3p": 12, "the rest": 56}, "shares_of_the_highest_filled_state_percent": {"Se 4p": 83, "S 3p": 14, "the rest": 3}, "shares_of_the_lowest_empty_state_percent": {"S 3p": 19, "Si 3p": 14, "Se 4p": 6, "the rest": 61}}, "ground_state": {"method": "r²SCAN+rVV10", "program": "our DFT code", "energy_above_hull_meV_per_atom": 0, "magnetic_order": "none"}, "notes_on_the_results": {"notes": ["Part of Si 3p lies far down, among the s bands, which pull its lower mark down to −12.6 eV, and can pull its centre too, which comes out at −5.98 eV, so neither is given as a value.", "The highest energy at which Cs 5p holds most of the states is −7.57 eV, and the next band begins 0.65 eV above that.", "The rest of the states lies in shells that aren't named, such as most elements' outer s, or in no orbital, as between the atoms. At the conduction-band bottom it is so large that the named shells are a poor description. Most metals' empty p shells aren't projected on, so their neighbours' counts and shares take in part of that weight."]}, "run_times": {"this_property": ["Our DFT code, r²SCAN+rVV10 single point with density of states (12 atoms, 4×4×4 k-mesh, 9×9×9 k-mesh for the density of states): 30 s on 16 vCPUs (AMD EPYC)."]}}